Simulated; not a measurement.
{"formula": "Yb3Fe5O12", "space_group": "Ia-3d", "property": "Mössbauer parameters", "of": {"nucleus": "57Fe"}, "method": {"name": "r²SCAN", "program": "dft"}, "notes": ["The parameters are for atoms at rest. Velocities are for the γ ray of 14.41 keV. They are calculated without the U, on the structure and in the magnetic order that r²SCAN+U gave. The splitting has the sign of eQVzz, for the excited level's tabulated quadrupole moment Q of +160 mb (Stone, IAEA, INDC(NDS)-0833, 2021). A site's number counts its element's sites in the structure's order.", "The isomer shift is against α-iron, at room temperature, from the density at the nucleus by a straight line that is fitted to the measured shifts of 37 sites. It puts iron(III) oxides about 0.1 mm/s too high, and high-spin iron(II) salts as much too low. A negative field opposes the moment. The field isn't given as a value for a crystal with a gap, or with O, S, F, Cl or Br, since in high-spin iron(III) salts the functional gives only about 55% of the measured one, and in high-spin iron(II) salts the orbital and dipolar parts, which are left out, can cancel most of it.", "Spin–orbit coupling is left out, which can move the gradients at and beside Yb. In our tests it moved some heavy elements' by next to nothing, and Bi's in Bi₂Se₃ by over half.", "The gradients are those of the magnetic state, whose order, uneven filling of the orbitals or slight distortion can give a site a gradient or an asymmetry that the structure's symmetry forbids.", "The remaining notes are on the crystal's structure and ground state.", "r²SCAN binds trivalent Yb too weakly, by about 0.6 eV for each Yb atom beyond its usual error, and divalent YbCl₂ by 0.4, in our tests against measurement. It also puts Yb's filled 4f levels too high, which narrows the gap of a compound of divalent Yb or closes it.", "Beside the open 4f shell of trivalent Ce, Eu or Yb, the gap in r²SCAN+U usually opens at the 4f levels, and was 4 to 8 times too narrow in our tests on five oxides.", "r²SCAN+U can choose the wrong magnetic order, or give one to a crystal that really has none."], "caution": "The crystal's structure or ground state is in some doubt; see the notes after the results.", "structure": {"cell": {"a": 12.296}, "sites": [["Yb", "24c", 0.125, 0, 0.25], ["Fe", "16a", 0, 0, 0], ["Fe", "24d", 0.375, 0, 0.25], ["O", "96h", 0.0265, 0.0587, 0.6511]], "relaxed_in": "r²SCAN+U (U = 2.5 eV on Fe)", "starting_structure": "a calculated one from the Materials Project"}, "values": {"sites": {"Fe1": {"isomer_shift_mm_per_s": 0.48, "quadrupole_splitting_mm_per_s": -0.46, "Vzz_1e21_V_per_m2": -2.73, "asymmetry": 0, "Vzz_axis": "along ⟨111⟩", "contact_hyperfine_field_T": null, "spin_moment_in_atomic_sphere_μB": 3.83}, "Fe2": {"isomer_shift_mm_per_s": 0.23, "quadrupole_splitting_mm_per_s": -0.74, "Vzz_1e21_V_per_m2": -4.47, "asymmetry": 0, "Vzz_axis": "along ⟨100⟩", "contact_hyperfine_field_T": null, "spin_moment_in_atomic_sphere_μB": 3.54}}, "mean_isomer_shift_mm_per_s": 0.33}, "ground_state": {"method": "r²SCAN+U", "program": "dft", "energy_above_hull_meV_per_atom": 0, "magnetic_order": "ferrimagnetic"}, "notes_on_the_results": {"notes": ["At Fe1 the calculation gives a contact hyperfine field of −31.2 T.", "At Fe2 the calculation gives a contact hyperfine field of −22.4 T.", "By Löwdin's projections, Fe1's d orbitals hold 5.85 electrons, and dxy + dx²−y² − (dxz + dyz)/2 − dz² is −0.01, with z along the axis of Vzz; Fe2's d orbitals hold 5.98 electrons, and dxy + dx²−y² − (dxz + dyz)/2 − dz² is −0.03, with z along the axis of Vzz. These counts move charge from anions to cations, so they compare only between sites with like neighbours, and to about 0.03 electron. A positive imbalance makes Vzz more positive, but uneven p orbitals, which aren't counted, often outweigh it.", "The remaining notes are on the crystal's structure and ground state.", "The electrons with a U may settle in several states, and this is the lowest that a search found in this cell.", "The ground state's band edges weren't searched for again with spin–orbit coupling, so its gap with that may be too wide."]}, "run_times": {"this_property": ["r²SCAN single point, 3 runs (80 atoms, spin-polarised): from 8.9 min (4×4×4 k-mesh) to 20 min (3×3×3 k-mesh) on 16 vCPUs (Intel Xeon), summing to 38 min.", "r²SCAN single point with electric field gradients (80 atoms, 4×4×4 k-mesh, spin-polarised): 8.6 min on 16 vCPUs (Intel Xeon).", "Together these used 13 vCPU-hours."]}}